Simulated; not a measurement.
{"formula": "NiIr2Se5", "space_group": "Cmcm", "property": "Bader charges", "method": {"name": "r²SCAN+rVV10, with Bader's analysis of the density", "program": "our DFT code", "known_error": "In our tests on over 100 crystals, our DFT code's and VASP's mean charges of an element differed by 0.01 e in the median, and by about 0.3 e at most, in perchlorates, where our DFT code's match a calculation with all the electrons."}, "notes": ["Sites are numbered by element in the order of the structure's list, and are given only where an element's atoms differ by 0.05 e or more.", "A Bader charge is not an oxidation state: in a salt it's usually smaller, and in an alloy it also counts how the atoms share the space.", "Our own script averages the atoms' charges, and gives any maximum of the density on a bond between two like atoms of a non-metal or metalloid to those atoms.", "Electrons between the atoms, as in an electride, count as an atom's unless the density has a maximum there.", "The values leave out spin–orbit coupling.", "The remaining notes are on the crystal's structure and ground state.", "Without a U, r²SCAN+rVV10 can turn an insulating sulfide or selenide with moments into a metal, as r²SCAN did GaV₄S₈ in our tests, though most such metals had no gap in HSE06 either.", "r²SCAN+rVV10 can give a metal moments that are too large, or that the real one lacks, and can choose the wrong order."], "values": {"mean_charges_e": {"Ni": 0.46, "Ir": 0.22, "Se": -0.18}, "charges_of_unlike_sites_e": {"Se1": -0.28, "Se2": -0.18, "Se3": -0.14}, "mean_basin_volumes_Å3": {"Ni": 10.9, "Ir": 16.7, "Se": 24.6}}, "structure": {"cell": {"a": 3.601, "b": 12.258, "c": 15.158}, "sites": [["Ni", "4c", 0, 0.2024, 0.25], ["Ir", "8f", 0, 0.2814, 0.6057], ["Se", "4c", 0, 0.8278, 0.25], ["Se", "8f", 0, 0.0834, 0.1384], ["Se", "8f", 0, 0.3428, 0.0514]], "relaxed_in": "r²SCAN+rVV10", "starting_structure": "a calculated one from the Open Quantum Materials Database"}, "ground_state": {"method": "r²SCAN+rVV10", "program": "our DFT code", "energy_above_hull_meV_per_atom": 120, "magnetic_order": "antiferromagnetic"}, "notes_on_the_results": {"notes": ["The remaining notes are on the crystal's structure and ground state.", "Spin–orbit coupling takes the ground state's density of states at the Fermi level from 0.48 to 0.60 per eV per atom."]}, "run_times": {"this_property": ["Our DFT code, r²SCAN+rVV10 single point with Bader charges (16 atoms, 324 k-points, spin-polarised): 3.2 min on 16 vCPUs (AMD EPYC)."]}}